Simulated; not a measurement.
{"formula": "LaRhGa", "space_group": "Pnma", "property": "electric field gradients and quadrupole couplings", "method": {"name": "r²SCAN", "program": "dft", "known_error": "In our tests on 74 crystals, 83 quadrupole couplings of various elements lay typically 10% from the measured ones, and within 25% four times in five, though small ones can be far off."}, "notes": ["The gradients are for atoms at rest. Vzz is the tensor's principal value of largest size. A coupling is the size of eQVzz/h, for the isotope's tabulated quadrupole moment Q (Stone, IAEA, INDC(NDS)-0833, 2021)."], "caution": "Some of these results are doubtful; see the notes after them.", "values": {"sites": {"La": {"Vzz_1e21_V_per_m2": 4.66, "asymmetry": 0.39, "isotope": "139La", "quadrupole_coupling_size_MHz": 23.2, "highest_NQR_line_MHz": 4.9}, "Rh": {"Vzz_1e21_V_per_m2": 8.58, "asymmetry": 0.05}, "Ga": {"Vzz_1e21_V_per_m2": -5.28, "asymmetry": 0.7, "Vzz_axis": "at 35° to its shortest bond (to Rh)", "isotope": "69Ga", "quadrupole_coupling_size_MHz": 21.8, "highest_NQR_line_MHz": 11.8}}}, "structure": {"cell": {"a": 7.483, "b": 4.729, "c": 7.063}, "sites": [["La", "4c", 0.0358, 0.25, 0.1824], ["Rh", "4c", 0.3489, 0.25, 0.9325], ["Ga", "4c", 0.1854, 0.25, 0.6106]], "relaxed_in": "r²SCAN", "starting_structure": "a calculated one from the Alexandria database"}, "ground_state": {"method": "r²SCAN", "program": "dft", "energy_above_hull_meV_per_atom": 0, "magnetic_order": "none"}, "notes_on_the_results": {"notes": ["By Löwdin's projections, Ga's p orbital along the axis of Vzz holds 0.78 electrons, and the two across it 0.70 each on average. These counts move charge from anions to cations, so they compare only between sites with like neighbours, and to about 0.03 electron. In our tests an imbalance of under 0.2 electron followed the gradient poorly.", "At La and Rh, a coarser mesh of k-points may change the gradient by up to a quarter, or by 0.04 × 10²¹ V/m² where it is small.", "The remaining notes are on the crystal's structure and ground state.", "Learned potentials relaxed some other structures of this formula and put them higher, and DFT didn't calculate them, so one may still be lower."]}, "run_times": {"this_property": ["r²SCAN single point with electric field gradients (12 atoms, 770 k-points): 19 s on 16 vCPUs (AMD EPYC).", "r²SCAN single point with electric field gradients (12 atoms, 350 k-points): 41 s on 4 vCPUs (AMD EPYC).", "r²SCAN single point (12 atoms, 350 k-points): 47 s on 4 vCPUs (AMD EPYC).", "Together these used 11 vCPU-minutes."]}}